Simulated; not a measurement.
{"step": "CHCCHC* → CCHC* + CH*", "face": "Ir(111)", "about": "Part of a network of reactions for the thermal atomic layer deposition of Ir on itself. The slab was cut from the crystal at rev-vdW-DF2's lattice (a = 3.859 Å), and is 11.1 Å thick, with its lowest 67% of atoms held. In rev-vdW-DF2's tests of this slab with Cl, CO and an adatom, a finer k-mesh than the energies' moved an energy of adsorption by up to 0.02 eV (1.0%), a wider cell (where the site was the same) by 0.05 eV (2.3%), and more held layers by 0.06 eV (2.9%), where the percentages are of those energies' mean size.", "method": "Plane-wave PAW DFT in our DFT code. rev-vdW-DF2 made the structures and vibrations, from starts that learned potentials proposed, and r²SCAN+rVV10, optB88-vdW and RPBE are single points on those structures. optB88-vdW is close kin to rev-vdW-DF2, so their agreement shows little, and RPBE has no dispersion, so it binds large fragments too weakly. A star marks what is adsorbed. Each fragment is alone in its cell on a clean face, where a film that grows is crowded and rough. Energies are electronic, with no zero-point energy unless they say so. The slab is Ir96, with its lowest 64 atoms held, in a cell of 1.03 nm² by 27.5 Å, with a dipole correction. Its k-mesh is 2×2 shifted for structures and 3×3 shifted for energies, which are extrapolated from a Gaussian smearing of 0.2 eV. Each energy had a search for lower electronic states. rev-vdW-DF2's also tested for a magnet, and the other methods have spin only where it found one. Wavenumbers are with the slab held still, so by the reduced mass the stretch of a bond to one of its atoms is too low, by up to about half where that atom is much the lighter. Reactants and products are each at their lowest found, and apart, from runs that aren't among those timed here. Atoms count as bonded within 1.22 times the sum of their covalent radii plus 0.1 Å, and hollows of different stacking aren't told apart.", "search": "The learned potential PET-MAD began 18 scans and 40 guesses with the bonds half made, and refined the lowest, which it also tried at 24 other places. Another learned potential climbed from 32 copies of the lowest tops. DFT tried 3 of the lowest paths, and a lower one may exist. Moves between sites and conformers are taken to be faster than the step. One calculator jumped between all these structures, which is the likely cause of any warning on its trajectory's energy.", "known_errors": ["Against 15 barriers of small molecules on Ru, Rh, Ir and NiAl, derived from measurements (three are those of functionals that match molecular beams, one of them RPBE), the mean absolute error was 0.41 eV (46% of the mean size) in rev-vdW-DF2, 0.50 (55%) in r²SCAN+rVV10, 0.35 (39%) in optB88-vdW and 0.16 (18%) in RPBE. On average rev-vdW-DF2 put the 7 from the gas 0.56 eV (77%) too low, the 5 splittings on the surface 0.29 eV (31%) too low and the 3 recombinations 0.28 eV (22%) too high. In rev-vdW-DF2, 29 differences between them of over 0.2 eV (0.87 on average) were 58% off, and 86% had the right sign. So rev-vdW-DF2 missed our pass mark (0.2 eV and 25%, with differences under 50% off and 85% right in sign). RPBE met it. Trends between faces are barely tested. No measured case had a halogen, a precursor or a large ligand, or was on Mo or a silicide.", "A random 162 steps were searched again on PET-MAD alone, about three times as hard and from another seed. In rev-vdW-DF2 its top was over 0.1 eV lower (about 14% of a typical barrier) in 24, and that much higher in 11. Only 10 of the lower ones were converged saddles that lead to the products, and those were at most 0.5 eV lower.", "As a test of the program alone, VASP made r²SCAN+rVV10 single points on the same structures for 1099 steps of smaller fragments without spin. Its barriers differed from our DFT code's by a mean 0.004 eV (0.6% of their mean size), and by at most 0.03."], "outcome": "The top is a saddle that was converged on DFT's forces, with a negative curvature along its mode. DFT relaxations from its two sides gave the structures before and after it. Those could stop at 0.05 eV/Å, so either may be a shelf and no true minimum. The C–C distance is already 2.21 Å in the minimum before this saddle, which is past what counts as a bond. DFT also followed that first stretch, and its top lies 0.01 eV lower in rev-vdW-DF2.", "top_above_the_reactants_eV": {"rev-vdW-DF2": 1.3, "r²SCAN+rVV10": 1.34, "optB88-vdW": 1.29, "RPBE": 1.27, "range": "0.07 eV, 5% of their mean size (0.05 eV without RPBE)"}, "reaction_energy_eV": {"rev-vdW-DF2": -0.05, "r²SCAN+rVV10": -0.08, "optB88-vdW": -0.01, "RPBE": -0.05, "range": "0.07 eV, of values near zero (0.07 eV without RPBE)", "signs": "too near zero to tell"}, "rates": {"about": "By transition-state theory, at kT/h over the highest in free energy of the top and the two sides, with no tunnelling, diffusion or count of equivalent paths. Where two fragments meet, a constant is per site, and is to be multiplied by both coverages. The adsorbate's atoms vibrate harmonically on a rigid slab, with imaginary modes and those under 50 cm⁻¹ raised to that, which understates the entropy of what is loosely bound.", "°C": [200, 300, 400], "forward": {"rev-vdW-DF2_zero_point_change_to_the_top_eV": -0.06, "rev-vdW-DF2_prefactor_over_the_top_at_300_°C_per_s": "5.0e+12", "log10_rate_constant_per_s": {"rev-vdW-DF2": [-0.5, 1.8, 3.4], "r²SCAN+rVV10": [-0.9, 1.5, 3.2], "optB88-vdW": [-0.5, 1.9, 3.5], "RPBE": [-0.2, 2.1, 3.7], "range": [0.7, 0.6, 0.5], "range_without_RPBE": [0.4, 0.4, 0.3]}}, "backward": {"rev-vdW-DF2_zero_point_change_to_the_top_eV": 0.0, "rev-vdW-DF2_prefactor_over_the_top_at_300_°C_per_s": "6.6e+12", "log10_rate_constant_per_s": {"rev-vdW-DF2": [-1.6, 1.0, 2.7], "r²SCAN+rVV10": [-2.3, 0.4, 2.2], "optB88-vdW": [-1.1, 1.4, 3.1], "RPBE": [-1.2, 1.3, 3.0], "range": [1.2, 1.0, 0.9], "range_without_RPBE": [1.2, 1.0, 0.9]}}}, "in_rev-vdW-DF2": {"apart": {"CHCCHC*": "C to 3 Ir; C to 1 Ir; C to 2 Ir (×2)", "CH*": "C to 3 Ir", "CCHC*": "C to 3 Ir (×2); C to 1 Ir"}, "along_the_path": {"before": {"eV_against_the_top_on_the_structures_mesh": -0.1, "parting_C4–C5_Å": 2.21, "bonded": "C to 3 Ir (×3); C to 1 Ir"}, "top": {"eV_against_the_top_on_the_structures_mesh": 0.0, "parting_C4–C5_Å": 2.36, "bonded": "C to 3 Ir (×3); C to 1 Ir"}, "after": {"eV_against_the_top_on_the_structures_mesh": -1.11, "parting_C4–C5_Å": 3.05, "bonded": "C to 3 Ir (×3); C to 1 Ir"}}, "at_the_top": {"bonds_to_the_slab_Å": {"C1–Ir(s)": [2.0, 2.05, 2.15], "C2–Ir(s)": [2.14], "C4–Ir(s)": [2.0, 2.05, 2.12], "C5–Ir(s)": [1.89, 2.01, 2.48]}, "own_bonds_Å": {"C1–C2": 1.46, "C2–H3": 1.09, "C2–C4": 1.46, "C5–H6": 1.09}, "bader_charge_e": -0.85, "bader_charges_e": {"C1": -0.36, "C2": -0.04, "H3": 0.1, "C4": -0.35, "C5": -0.32, "H6": 0.12}, "work_function_eV": {"clean": 5.75, "with_it": 5.13}, "d_band_centre_of_the_bonded_atoms_when_clean_eV": -2.13, "largest_move_of_a_slab_atom_Å": 0.36, "wavenumbers_cm-1": "211i 313 346 443 501 517 530 535 647 687 704 832 875 1045 1115 1183 3061 3070", "structure_Å": "C1 0.00 0.00 1.36; C2 1.19 0.50 2.05; H3 1.16 1.27 2.83; C4 2.40 0.03 1.40; C5 4.65 -0.68 1.49; H6 4.55 -0.84 2.56; Ir(s) -0.04 -1.53 0.08; Ir(s) -1.42 0.88 0.17; Ir(s) 1.30 1.02 -0.02; Ir(s) 2.72 -1.53 0.19; Ir(s) 4.05 0.88 0.36; Ir(s) 5.54 -1.57 0.07"}}, "run_times": ["a search for a fragment's poses with the learned potential PET-MAD (102 atoms): 473 s on 16 vCPUs (AMD EPYC).", "a search for a step's saddles with the learned potential PET-MAD (102 atoms): 923 s on 16 vCPUs (AMD EPYC).", "rev-vdW-DF2 search for a saddle and its ends in our DFT code, with the learned potential PET-MAD choosing the steps, 3 runs (102 atoms): 701 to 1,608 s each on 16 vCPUs (AMD EPYC).", "rev-vdW-DF2 relaxation of a slab in our DFT code (96 atoms): 58 s on 16 vCPUs (AMD EPYC).", "rev-vdW-DF2 single point on a slab in our DFT code, with a search for lower electronic states, 3 runs (96 to 102 atoms): 30 to 729 s each on 16 vCPUs (AMD EPYC).", "r²SCAN+rVV10 single point on a slab in our DFT code, with a search for lower electronic states, 2 runs (96 to 102 atoms): 206 to 339 s each on 16 vCPUs (AMD EPYC).", "optB88-vdW single point on a slab in our DFT code, with a search for lower electronic states, 2 runs (96 to 102 atoms): 52 to 107 s each on 16 vCPUs (AMD EPYC).", "RPBE single point on a slab in our DFT code, with a search for lower electronic states, 2 runs (96 to 102 atoms): 39 to 80 s each on 16 vCPUs (AMD EPYC).", "searches for saddles and their ends with a learned potential, and not DFT (102 atoms): 19 s on one shared H100.", "rev-vdW-DF2 force constants of an adsorbate by finite differences in our DFT code (102 atoms): 978 s on 16 vCPUs (AMD EPYC)."]}